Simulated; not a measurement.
{"property": "core-level binding energies and their shifts (XPS)", "surface": "bare Ir(111)", "species": "SiH3(NiPr2) ((diisopropylamino)silane), after a reaction on the surface. It is split into C6H14NSi (bonded to the surface's Ir) and 3 × H (bonded to the surface's Ir). Within the adsorbate 3 Si–H bonds opened.", "structure_from": "r²SCAN+rVV10 in our DFT code relaxed it, after a search with a learned potential. That search was for the whole adsorbate and met this product on the way, so other products may lie lower, and the barrier to it wasn't calculated. In that functional it lies at -4.51 eV from the clean slab and the free adsorbate.", "series": ["Core levels of the products of the adsorption of the monoaminosilanes on bare Ir(111), changing the amino group", "Core levels of the products of the adsorption of SiH3(NiPr2) on the close-packed faces of bare metals, changing the metal"], "slab": "The slab was cut from the bulk crystal, with 4 atomic layers. The lowest 2 are held at the bulk's places. Here its cell has 64 Ir, Si, 17 H, 6 C and N in all, on 1.02 nm², which makes 0.98 of the added species per nm².", "definition": "A binding energy is the energy that takes one electron out of that atom's core shell, with the other electrons relaxed and the nuclei held, as in the main line of an X-ray photoelectron spectrum (XPS). It counts from the Fermi level. For a shift from a gas, the clean face's work function is added. A shift is this line less the other, so that a positive one is a higher binding energy. Its initial-state part is the change in the depth of the shell's Kohn–Sham level without a hole, and its final-state part is the rest, which is negative where the hole is better screened. Satellites, multiplets and vibrations are left out.", "method": "Plane-wave PAW DFT in VASP 6.6.1, in r²SCAN, RPBE and PBEsol, all on that one structure, with a cutoff of 450 eV, real-space projectors, Gaussian smearing of 0.15 eV, a shifted 3×3 mesh, and the Coulomb kernel cut off across the vacuum. The PAW files are Ir, Si_GW, H, C and N_GW. Each energy is the difference of two self-consistent total energies, with and without the hole (ΔSCF). The hole is spherical and has no spin, and the rest of the core is frozen. The runs have no spin. The electron goes to the Fermi level. Our own classical correction, for a charge and its mirror image with the calculated dipole, takes out the repulsion of the hole's periodic images. Charges are Bader's, from critic2, and count the hole's own. They're only a rough guide to a shift, since a hole makes its atom's basin swell, and the border between two atoms of one element moves easily. So a species' gain of Bader electrons overstates what the hole draws from the slab, most of all where its atom is bonded to the surface. A bond here is a distance within about 0.4 Å of the sum of two covalent radii. For H that is 0.3 Å, so a line's fragment may be named without an H that bridges to the surface.", "scale": "The calculation gives only differences, so each functional is made to match one measured line of each element, which no shift depends on: Si 2p3/2 at 107.1 eV in SiH4 gas (our estimate from the 107.3 eV that Ozaki et al., 2016 give for Si 2p, which we take for the doublet's centre); N 1s at 405.52 eV in NH3 gas (as given by Jana and Herbert, 2023); C 1s at 290.84 eV in CH4 gas (as given by Wang and Chong, 2025); Ir 4f7/2 at 60.8 eV from the Fermi level in iridium (as given by the X-Ray Data Booklet).", "known_errors": "Our lab check was on faces of metals, clean and with atoms or small molecules. r²SCAN missed 19 measured shifts of the substrate's own top atoms by 0.07 eV on average, or 20% of their mean size (RPBE by 0.06 eV and PBEsol by 0.06 eV), and by 0.1 at most, and had the right sign in 15 of the 15 of 0.2 eV or more. It missed 34 binding energies by 0.20 eV on average, or 0.05% (RPBE by 0.26 eV and PBEsol by 0.27 eV), and by 0.7 at most. In a change of those from one species or surface to another it missed by 0.29 eV, or 23% of the changes' mean size. That met our own marks. It had no case like this one, with such a species on this sort of substrate, so these values' errors may be larger. On the molecules by which we chose the PAW files, r²SCAN's shifts differed on average from those of all-electron PySCF, whose whole core relaxes, by 0.18 eV for Si (7%; 6 molecules; 0.11 eV in the final-state part alone), 0.04 eV for N (1%; 8 molecules; 0.02 eV in the final-state part alone) and 0.05 eV for C (1%; 10 molecules; 0.03 eV in the final-state part alone). No all-electron calculation has tested the frozen core of Ir. In tests on Al, Cu or Ru, a line moved by 0.02 eV on average and 0.07 at most with the holes twice as far apart, at the same coverage (6 holes, in PBEsol); by 0.01 eV on average and 0.02 at most with a finer k-mesh (6 holes, in PBEsol); by 0.04 eV on average and 0.14 at most with a cutoff of 600 eV and exact projectors (6 holes, in r²SCAN). At the top of a tall species the holes' distance moved one by 0.11 eV. No thicker slab of a metal was tested. No shift of a surface species from a free molecule was checked against measurements, and such a one also has the error of the face's vacuum level. The lines are for this coverage, and include the field of the species in the other cells. In three PBEsol tests outside metals, a quarter of the coverage moved a line by 0.14 to 0.37 eV, or 14 to 27% of the species' change to the vacuum level. A line also depends on its structure: bonds 0.02 Å shorter moved one molecule's Hf 4f by 0.22 eV.", "substrate": {"about": "Its own lines are of a hole in a supercell of 64 atoms of the bulk crystal, at the slab's calculated lattice. The scales' crystals have lattices of their own, so even a pure metal's line can differ a little from the one that sets its scale.", "binding_energy_eV": {"Ir 4f7/2": {"r²SCAN": 60.81, "RPBE": 60.81, "PBEsol": 60.81}}, "clean_face's_work_function_eV": {"r²SCAN": 5.56, "RPBE": 5.35, "PBEsol": 5.64}, "work_function_with_the_species_in_r²SCAN_eV": 4.27}, "lines": [{"line": "Si 2p3/2", "atom": "Si1", "which_is": "Si in C6H14NSi, bonded to N, and to 3 Ir of the surface", "atoms_like_it_with_itself": 1, "bond_lengths_ang": {"N": [1.68], "surface Ir": [2.29, 2.31, 2.35]}, "height_over_the_clean_face's_outermost_heavy_atom_ang": 1.8, "binding_energy_eV": {"r²SCAN": 99.72, "RPBE": 99.75, "PBEsol": 99.84}, "shifts": [{"from": "free SiH3(NiPr2)'s Si bonded to 3 H and N", "eV": {"r²SCAN": -1.13, "RPBE": -1.25, "PBEsol": -0.9}, "initial-state_part_in_r²SCAN_eV": 2.09, "final-state_part_in_r²SCAN_eV": -3.22}], "in_r²SCAN": {"bader_charge_without_and_with_the_hole_e": [2.15, 1.03], "species'_gain_of_bader_electrons_with_the_hole": 1.93, "correction_for_the_hole's_images_already_included_eV": -0.01}}, {"line": "N 1s", "atom": "N2", "which_is": "N in C6H14NSi, bonded to 2 C and Si", "atoms_like_it_with_itself": 1, "bond_lengths_ang": {"C": [1.48, 1.48], "Si": [1.68]}, "height_over_the_clean_face's_outermost_heavy_atom_ang": 3.4, "binding_energy_eV": {"r²SCAN": 397.92, "RPBE": 398.0, "PBEsol": 398.16}, "shifts": [{"from": "free SiH3(NiPr2)'s N bonded to 2 C and Si", "eV": {"r²SCAN": -0.14, "RPBE": -0.24, "PBEsol": 0.0}, "initial-state_part_in_r²SCAN_eV": 1.97, "final-state_part_in_r²SCAN_eV": -2.11}], "in_r²SCAN": {"bader_charge_without_and_with_the_hole_e": [-1.58, -1.35], "species'_gain_of_bader_electrons_with_the_hole": 0.72, "correction_for_the_hole's_images_already_included_eV": -0.14}}, {"line": "C 1s", "atom": "C3", "which_is": "C in C6H14NSi, bonded to H, N and 2 C", "atoms_like_it_with_itself": 2, "bond_lengths_ang": {"H": [1.09], "N": [1.48], "C": [1.53, 1.53]}, "height_over_the_clean_face's_outermost_heavy_atom_ang": 4.4, "doubt": "With a hole in every cell the work function is under 2 eV, so the species probably draws too many electrons. In one such test, putting the holes twice as far apart cut those by 30%, and the line by 0.11 eV. The hole draws much of an electron from the slab, although it lies over 4 Å above the surface. That state may be weak in a spectrum, whose main line would then lie higher.", "binding_energy_eV": {"r²SCAN": 285.84, "RPBE": 285.89, "PBEsol": 285.95}, "shifts": [{"from": "free SiH3(NiPr2)'s C bonded to H, N and 2 C", "eV": {"r²SCAN": 0.04, "RPBE": -0.04, "PBEsol": 0.16}, "initial-state_part_in_r²SCAN_eV": 1.42, "final-state_part_in_r²SCAN_eV": -1.38}], "in_r²SCAN": {"bader_charge_without_and_with_the_hole_e": [0.41, -0.7], "species'_gain_of_bader_electrons_with_the_hole": 0.5, "range_of_the_like_atoms'_initial-state_shifts_from_this_one_eV": [0.0, 0.06], "correction_for_the_hole's_images_already_included_eV": -0.28}}, {"line": "C 1s", "atom": "C4", "which_is": "C in C6H14NSi, bonded to 3 H and C", "atoms_like_it_with_itself": 4, "bond_lengths_ang": {"H": [1.09, 1.09, 1.09], "C": [1.53]}, "height_over_the_clean_face's_outermost_heavy_atom_ang": 4.3, "doubt": "With a hole in every cell the work function is under 2 eV, so the species probably draws too many electrons. In one such test, putting the holes twice as far apart cut those by 30%, and the line by 0.11 eV. The hole draws much of an electron from the slab, although it lies over 4 Å above the surface. That state may be weak in a spectrum, whose main line would then lie higher.", "binding_energy_eV": {"r²SCAN": 284.6, "RPBE": 284.73, "PBEsol": 284.67}, "shifts": [{"from": "free SiH3(NiPr2)'s C bonded to 3 H and C", "eV": {"r²SCAN": -0.14, "RPBE": -0.18, "PBEsol": -0.02}, "initial-state_part_in_r²SCAN_eV": 1.2, "final-state_part_in_r²SCAN_eV": -1.34}], "in_r²SCAN": {"bader_charge_without_and_with_the_hole_e": [-0.04, -1.11], "species'_gain_of_bader_electrons_with_the_hole": 0.42, "range_of_the_like_atoms'_initial-state_shifts_from_this_one_eV": [-0.01, 0.15], "correction_for_the_hole's_images_already_included_eV": -0.29}}, {"line": "Ir 4f7/2", "atom": "Ir5", "which_is": "surface Ir bonded to H and 9 Ir, and to Si of the species", "atoms_like_it_with_itself": 3, "bond_lengths_ang": {"H": [1.79], "Ir": "2.71 to 2.83", "species Si": [2.29]}, "height_over_the_clean_face's_outermost_heavy_atom_ang": 0.1, "binding_energy_eV": {"r²SCAN": 60.5, "RPBE": 60.5, "PBEsol": 60.5}, "shifts": [{"from": "the substrate's own line", "eV": {"r²SCAN": -0.31, "RPBE": -0.31, "PBEsol": -0.31}, "initial-state_part_in_r²SCAN_eV": -0.48, "final-state_part_in_r²SCAN_eV": 0.17}], "in_r²SCAN": {"bader_charge_without_and_with_the_hole_e": [-0.47, -0.56], "range_of_the_like_atoms'_initial-state_shifts_from_this_one_eV": [-0.04, 0.16], "correction_for_the_hole's_images_already_included_eV": 0.0}}, {"line": "Ir 4f7/2", "atom": "Ir6", "which_is": "surface Ir bonded to H and 9 Ir", "atoms_like_it_with_itself": 4, "bond_lengths_ang": {"H": [1.93], "Ir": "2.64 to 2.78"}, "height_over_the_clean_face's_outermost_heavy_atom_ang": 0.0, "binding_energy_eV": {"r²SCAN": 60.36, "RPBE": 60.37, "PBEsol": 60.39}, "shifts": [{"from": "the substrate's own line", "eV": {"r²SCAN": -0.45, "RPBE": -0.44, "PBEsol": -0.42}, "initial-state_part_in_r²SCAN_eV": -0.46, "final-state_part_in_r²SCAN_eV": 0.01}], "in_r²SCAN": {"bader_charge_without_and_with_the_hole_e": [-0.04, -0.19], "correction_for_the_hole's_images_already_included_eV": 0.0}}], "agreement_of_the_functionals": {"shifts_whose_sign_they_agree_on": 3, "shifts_whose_sign_they_disagree_on": 0, "other_shifts_within_0.1_eV_of_zero_in_one_or_more": 3, "their_mean_span": "0.16 eV, or 44% of the shifts' mean size"}, "clean_face's_top_atoms'_binding_energies_in_r²SCAN_eV": ["Ir bonded to 9 Ir, 0.0 Å deep: 60.34", "Ir bonded to 12 Ir, 2.2 Å deep: 60.96"], "structure": {"about": "In Å, with z along the outward normal. The atoms with lines are numbered, and the rest of the species and the slab's nearest atoms follow.", "cell_ang": [[10.844, 0.0, 0.0], [-5.422, 9.391, 0.0], [0.0, 0.0, 23.0]], "atoms": ["Si1 0.00 0.00 0.00", "N2 0.11 0.11 1.67", "C3 -0.93 -0.33 2.61", "C4 -1.10 -1.85 2.56", "Ir5 -1.32 -0.84 -1.66", "Ir6 1.46 3.90 -1.75", "C 2.12 -0.12 3.11", "C 1.31 0.80 2.20", "C 0.95 2.12 2.87", "C -2.25 0.39 2.36", "H 1.56 -0.40 4.00", "H 2.41 -1.03 2.58", "H 3.04 0.39 3.43", "H 1.93 1.04 1.33", "H 0.32 1.97 3.75", "H 0.41 2.77 2.17", "H 1.85 2.64 3.19", "H -0.58 -0.06 3.61", "H -2.65 0.14 1.37", "H -2.12 1.47 2.40", "H -3.00 0.10 3.10", "H -0.15 -2.35 2.76", "H -1.84 -2.18 3.29", "H -1.44 -2.16 1.57", "H -2.63 -1.60 -0.69", "H 0.08 3.08 -0.69", "H 1.95 -1.16 -0.09", "Ir 0.08 1.58 -1.68", "Ir 1.51 -0.86 -1.59", "Ir 2.78 6.18 -1.75", "Ir 2.78 4.66 -3.94", "Ir 4.14 3.87 -1.77", "Ir 0.07 4.65 -3.94", "Ir 1.43 2.30 -3.94", "Ir 2.82 1.55 -1.78", "Ir 0.06 6.23 -1.77", "Ir -4.04 -0.80 -1.75", "Ir -1.27 -2.37 -3.94", "Ir -2.62 -0.04 -3.94", "Ir 0.08 -3.21 -1.77", "Ir -2.69 1.56 -1.77", "Ir 0.07 -0.03 -3.91", "Ir -1.32 3.90 -1.75"]}, "run_times": ["the ground state of a slab in VASP, in PBEsol and then RPBE and then r²SCAN (89 atoms): 2,268 s on 16 vCPUs (AMD EPYC).", "a core hole of a slab in VASP, in PBEsol and then RPBE and then r²SCAN, 6 runs (89 atoms): 1,571 to 3,128 s each on 16 vCPUs (AMD EPYC, Intel Xeon)."]}